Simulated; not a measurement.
{"material": "Pb(111) on BaO(001) (rock salt structure)", "family": "metal films on oxides and halides", "design": {"metal": "Pb(111)", "substrate": "BaO(001)"}, "interface": "Pb(111) on BaO(001) (rock salt structure)", "metal_structure": "fcc", "model": "A clean film on a clean face, at 0 K. It is strained to a common cell with at least six of its atoms to a layer, and never to a smaller one or a multiple of that, even where the two lattices match, so it usually meets the face at many different sites. The work of adhesion is the work to part them, or twice the metal's surface energy if that is less. The contact angle follows from it by the Young–Dupré equation.", "method": "r²SCAN+rVV10 with PAW, in the DFT code. The learned potential PET-MAD searched for the face's reconstruction and the film's placing, and DFT relaxed the lowest that it found, with the ceramic's lower half held and the film's outer layers rigid. There is no dipole correction. Each material's crystal, the ceramic's surface energy and the metal's were calculated once beforehand, and aren't among this design's timed runs. The crystals are from the DFT code, and a surface energy whose method isn't given above is from the DFT code.", "check_against_measurements": {"summary": "The work of adhesion was compared with published wetting, mostly read at second hand (Harding 1970, Ogino 1973, Li 1992, Gladkikh 2015, and others). Nearly all is of liquid drops, whose works were divided by 0.78, the median ratio of the liquids' measured tensions to the calculated surface energies. On 46 pairs, changes were 0.73 J/m² off, against 0.84 for predicting none, but changes of substrate alone were no better than predicting none, and Fe, Co and Ni on silica came out about 1 J/m² too low. So the least change is supported only for a change of metal. A single contact angle, fitted to all pairs, does better, at 0.60. Pairs that reacted in the laboratory were left out, though some are allowed here, such as Ti on MgO. The angle was not scored, and the height and the barrier are unchecked. Three pairs that were found later, on Y₂O₃ and BaTiO₃, were missed by 0.4 to 0.6 J/m², and leave those figures nearly as they are. Only 16 of the listed crystals were compared, so the rest are unchecked, as are films of Sb, Bi and compounds.", "properties": {"work of adhesion": {"bar": "missed, with an error in a change of 0.73 J/m² where at most 0.45 was allowed, and 73% of signs right where 80% were needed", "least_change_taken_as_resolved": "0.8 J/m²"}}, "failed": {"a work of adhesion's change between two substrates": "an error in a change of 0.68 J/m², against a bar of 0.45 and 0.60 for predicting no change"}}, "work_of_adhesion_J_per_m2": 0.57, "work_to_part_J_per_m2": 0.57, "work_to_part_before_sides_relax_J_per_m2": 0.94, "work_to_part_by_PET_MAD_J_per_m2": 0.37, "given_back_as_sides_relax_J_per_m2": {"film": 0.21, "ceramic": 0.16}, "contact_angle_degrees": 78, "metal_surface_energy_J_per_m2": 0.47, "ceramic_surface_energy_mean_of_both_faces_J_per_m2": 0.56, "first_layer_above_highest_ceramic_atom_angstrom": 3.17, "first_layer_to_nearest_ceramic_atom": {"Pb–Ba": {"least_angstrom": 3.53, "mean_angstrom": 3.74, "film_atoms": 12, "film_atoms_near_the_least": 11, "near_means_within_angstrom": 0.35}, "Pb–O": {"least_angstrom": 2.34, "mean_angstrom": 3.74, "film_atoms": 12, "film_atoms_near_the_least": 3, "near_means_within_angstrom": 0.35}}, "in_the_top_angstrom_of_a_cell_of_the_bare_face": "1 Ba and 1 O", "area_angstrom2": 121.8, "film_principal_strains": [0.0239, -0.0673], "angle_as_laid_between_film_shortest_in_plane_bond_and_face_shortest_repeat_degrees": 5.7, "k_mesh": [3, 2, 1], "electron_barrier_with_HSE06_edges_eV": 1.43, "ceramic_HSE06_gap_on_its_mesh_eV": 3.27, "barrier_range_over_the_middle_atoms_eV": 0.91, "barrier_definition": "The bulk's HSE06 conduction edge, lined up on the electrostatic potential at the slab's middle atoms, less the slab's r²SCAN+rVV10 Fermi level. The range is the span of those atoms' line-ups. That span is between single sites of a thin, relaxed slab, and isn't the mean's error. In 173 test designs the innermost atoms alone moved the mean by at most about 0.25 eV.", "structure_relaxed_by_PET_MAD": {"cell_angstrom": [[3.902, 7.803, 0.0], [-11.705, 7.803, 0.0], [0.0, 0.0, 28.948]], "elements": ["Ba", "Ba", "Ba", "Ba", "Ba", "Ba", "Ba", "Ba", "O", "O", "O", "O", "O", "O", "O", "O", "Ba", "Ba", "Ba", "Ba", "Ba", "Ba", "Ba", "Ba", "O", "O", "O", "O", "O", "O", "O", "O", "Ba", "Ba", "Ba", "Ba", "Ba", "Ba", "Ba", "Ba", "O", "O", "O", "O", "O", "O", "O", "O", "Pb", "Pb", "Pb", "Pb", "Pb", "Pb", "Pb", "Pb", "Pb", "Pb", "Pb", "Pb", "Pb", "Pb", "Pb", "Pb", "Pb", "Pb", "Pb", "Pb", "Pb", "Pb", "Pb", "Pb", "Pb", "Pb", "Pb", "Pb", "Pb", "Pb", "Pb", "Pb", "Pb", "Pb", "Pb", "Pb", "Pb", "Pb", "Pb", "Pb", "Pb", "Pb", "Pb", "Pb", "Pb", "Pb", "Pb", "Pb"], "positions_angstrom": [[-5.854, 9.75, 5.5], [-5.854, 13.652, 5.5], [-1.952, 5.848, 5.5], [-1.952, 9.75, 5.5], [-5.854, 5.848, 5.5], [-9.756, 9.75, 5.5], [1.949, 5.848, 5.5], [-1.952, 1.947, 5.5], [-7.83, 11.689, 5.596], [3.875, 7.787, 5.596], [-3.928, 7.787, 5.596], [-3.928, 11.689, 5.596], [-7.83, 7.787, 5.596], [-0.027, 3.886, 5.596], [-0.027, 7.787, 5.596], [-3.928, 3.886, 5.596], [-7.803, 7.803, 8.231], [-7.803, 11.705, 8.231], [-3.902, 3.902, 8.231], [-3.902, 7.803, 8.231], [-3.902, 11.705, 8.231], [0.0, 0.0, 8.231], [0.0, 3.902, 8.231], [0.0, 7.803, 8.231], [-5.852, 9.754, 8.231], [-5.852, 13.656, 8.231], [-1.951, 5.852, 8.231], [-1.951, 9.754, 8.231], [-5.852, 5.852, 8.231], [-9.754, 9.754, 8.231], [1.951, 5.852, 8.231], [-1.951, 1.951, 8.231], [-5.733, 9.652, 10.974], [-5.974, 13.761, 10.971], [-1.908, 5.803, 11.088], [-1.873, 9.626, 11.094], [-5.665, 5.779, 11.017], [-9.94, 9.827, 11.017], [1.871, 5.974, 11.099], [-1.992, 1.992, 11.092], [-7.788, 11.685, 11.157], [-11.704, 7.816, 10.831], [-3.899, 7.81, 10.829], [-3.923, 11.735, 11.157], [-7.814, 7.814, 11.147], [0.005, 3.942, 10.846], [0.008, 7.818, 10.865], [-3.892, 3.888, 10.846], [-1.955, 3.923, 14.729], [1.769, 8.39, 14.751], [1.324, 5.146, 14.726], [-4.964, 5.919, 14.72], [-1.303, 10.451, 14.722], [-1.799, 7.233, 14.747], [-7.799, 7.808, 13.487], [-4.074, 12.053, 13.47], [-4.726, 9.169, 14.715], [-10.644, 9.692, 14.716], [-6.97, 14.259, 14.659], [-7.624, 11.359, 13.47], [-0.649, 5.394, 17.491], [-0.913, 2.141, 17.513], [2.669, 6.68, 17.494], [-3.598, 7.379, 17.553], [-3.912, 4.102, 17.483], [-0.3, 8.635, 17.46], [-6.53, 9.328, 17.418], [-6.858, 6.083, 17.365], [-3.274, 10.648, 17.426], [-9.362, 11.251, 17.4], [-9.672, 7.994, 17.463], [-6.138, 12.547, 17.302], [1.028, 6.889, 20.587], [0.703, 3.638, 20.587], [0.378, 0.387, 20.587], [-1.898, 8.84, 20.587], [-2.223, 5.589, 20.587], [-2.548, 2.338, 20.587], [-4.824, 10.791, 20.587], [-5.149, 7.54, 20.587], [-5.474, 4.288, 20.587], [-7.75, 12.742, 20.587], [-8.076, 9.49, 20.587], [-8.401, 6.239, 20.587], [-1.356, 3.855, 23.448], [2.22, 8.407, 23.448], [1.895, 5.155, 23.448], [-4.282, 5.806, 23.448], [-0.706, 10.358, 23.448], [-1.031, 7.106, 23.448], [-7.208, 7.756, 23.448], [-3.632, 12.308, 23.448], [-3.957, 9.057, 23.448], [-10.135, 9.707, 23.448], [-6.558, 14.259, 23.448], [-6.883, 11.008, 23.448]]}, "structure_relaxed_by_DFT": {"cell_angstrom": [[3.902, 7.803, 0.0], [-11.705, 7.803, 0.0], [0.0, 0.0, 28.948]], "elements": ["Ba", "Ba", "Ba", "Ba", "Ba", "Ba", "Ba", "Ba", "O", "O", "O", "O", "O", "O", "O", "O", "Ba", "Ba", "Ba", "Ba", "Ba", "Ba", "Ba", "Ba", "O", "O", "O", "O", "O", "O", "O", "O", "Ba", "Ba", "Ba", "Ba", "Ba", "Ba", "Ba", "Ba", "O", "O", "O", "O", "O", "O", "O", "O", "Pb", "Pb", "Pb", "Pb", "Pb", "Pb", "Pb", "Pb", "Pb", "Pb", "Pb", "Pb", "Pb", "Pb", "Pb", "Pb", "Pb", "Pb", "Pb", "Pb", "Pb", "Pb", "Pb", "Pb", "Pb", "Pb", "Pb", "Pb", "Pb", "Pb", "Pb", "Pb", "Pb", "Pb", "Pb", "Pb", "Pb", "Pb", "Pb", "Pb", "Pb", "Pb", "Pb", "Pb", "Pb", "Pb", "Pb", "Pb"], "positions_angstrom": [[-5.854, 9.75, 5.5], [-5.854, 13.652, 5.5], [-1.952, 5.848, 5.5], [-1.952, 9.75, 5.5], [-5.854, 5.848, 5.5], [-9.756, 9.75, 5.5], [1.949, 5.848, 5.5], [-1.952, 1.947, 5.5], [-7.83, 11.689, 5.596], [3.875, 7.787, 5.596], [-3.928, 7.787, 5.596], [-3.928, 11.689, 5.596], [-7.83, 7.787, 5.596], [-0.027, 3.886, 5.596], [-0.027, 7.787, 5.596], [-3.928, 3.886, 5.596], [-7.803, 7.803, 8.231], [-7.803, 11.705, 8.231], [-3.902, 3.902, 8.231], [-3.902, 7.803, 8.231], [-3.902, 11.705, 8.231], [0.0, 0.0, 8.231], [0.0, 3.902, 8.231], [0.0, 7.803, 8.231], [-5.852, 9.754, 8.231], [-5.852, 13.656, 8.231], [-1.951, 5.852, 8.231], [-1.951, 9.754, 8.231], [-5.852, 5.852, 8.231], [-9.754, 9.754, 8.231], [1.951, 5.852, 8.231], [-1.951, 1.951, 8.231], [-5.729, 9.654, 10.955], [-5.956, 13.754, 10.958], [-1.913, 5.805, 11.051], [-1.86, 9.627, 11.062], [-5.664, 5.781, 10.999], [-9.93, 9.82, 10.997], [1.869, 5.976, 11.065], [-1.983, 1.996, 11.053], [-7.767, 11.652, 11.139], [-11.693, 7.802, 10.805], [-3.902, 7.796, 10.805], [-3.924, 11.752, 11.141], [-7.8, 7.8, 11.148], [0.006, 3.931, 10.82], [0.002, 7.8, 10.837], [-3.903, 3.865, 10.819], [-1.831, 3.897, 14.602], [1.87, 8.353, 14.618], [1.411, 5.117, 14.63], [-4.824, 5.867, 14.622], [-1.182, 10.449, 14.608], [-1.588, 7.204, 14.611], [-7.739, 7.796, 13.49], [-4.031, 12.042, 13.459], [-4.558, 9.065, 14.54], [-10.551, 9.686, 14.622], [-6.875, 14.274, 14.557], [-7.582, 11.334, 13.448], [-0.538, 5.393, 17.332], [-0.842, 2.14, 17.329], [2.758, 6.648, 17.316], [-3.479, 7.353, 17.356], [-3.787, 4.07, 17.328], [-0.19, 8.627, 17.285], [-6.402, 9.301, 17.219], [-6.736, 6.048, 17.28], [-3.182, 10.62, 17.253], [-9.23, 11.19, 17.292], [-9.495, 7.935, 17.281], [-6.038, 12.511, 17.248], [0.85, 6.922, 20.307], [0.525, 3.671, 20.307], [0.2, 0.42, 20.307], [-2.076, 8.873, 20.307], [-2.401, 5.622, 20.307], [-2.726, 2.37, 20.307], [-5.002, 10.824, 20.307], [-5.327, 7.572, 20.307], [-5.652, 4.321, 20.307], [-7.928, 12.775, 20.307], [-8.254, 9.523, 20.307], [-8.579, 6.272, 20.307], [-1.534, 3.888, 23.168], [2.042, 8.44, 23.168], [1.717, 5.188, 23.168], [-4.46, 5.838, 23.168], [-0.884, 10.39, 23.168], [-1.209, 7.139, 23.168], [-7.387, 7.789, 23.168], [-3.81, 12.341, 23.168], [-4.135, 9.09, 23.168], [-10.313, 9.74, 23.168], [-6.736, 14.292, 23.168], [-7.062, 11.041, 23.168]]}, "notes_on_the_results": {"warnings": ["In every placing that PET-MAD tried, some atom left its layer, so this interface is not abrupt."]}, "run_times": ["search of a film's placings with PET-MAD (96 atoms): 81 s on 16 vCPUs (AMD EPYC).", "r²SCAN+rVV10 relaxation of a slab, 5 runs (48 to 96 atoms): 32 to 700 s each on 16 vCPUs (AMD EPYC, Intel Xeon).", "r²SCAN+rVV10 relaxation of a joined cell (96 atoms): 327 s on 16 vCPUs (AMD EPYC).", "r²SCAN+rVV10 relaxation of a bare slab, 2 runs (48 atoms): 87 to 162 s each on 16 vCPUs (AMD EPYC, Intel Xeon).", "r²SCAN+rVV10 relaxation of a bare film in the DFT code, 2 runs (48 atoms): 129 to 573 s each on 16 vCPUs (AMD EPYC, Intel Xeon).", "r²SCAN+rVV10 single point of a crystal (2 atoms): 4 s on 16 vCPUs (AMD EPYC).", "HSE06 single point of a crystal (2 atoms): 10 s on 16 vCPUs (AMD EPYC).", "r²SCAN+rVV10 single point of a joined cell (96 atoms): 63 s on 16 vCPUs (AMD EPYC)."]}